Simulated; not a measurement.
{"formula": "Zr2Cr4Si5", "space_group": "Ibam", "property": "optical response and colour of a metal", "method": {"name": "r²SCAN", "program": "dft", "known_error": "In our tests on 21 metals, its reflectance near 633 nm missed the measured one by 4 percentage points in the median, but by 19 to 28 in copper, TiN and AuAl₂, and in an earlier test by 38 in VN."}, "notes": ["The spectrum is that of independent particles, without local fields or spin–orbit coupling. The free electrons' damping isn't calculated, but taken as 0.1 eV. The transitions between bands are smeared by 0.1 eV, and their lifetimes, which would smooth peaks and dips, are left out.", "A reflectance is a flat surface's at normal incidence, and the colour is that of its mirror reflection in daylight. They and ε are means over polarisations. The film is free-standing and has that mean ε, and the sunlight is AM1.5G. The sphere is far smaller than the wavelength, and a value for a range is a mean over photon energy.", "These are the figures of the magnetic order that is given, and can change much with that order. The plasma energy and colour can be far off if the moments are false. Its magnetic order, with its orbitals, has less symmetry than the structure, and so adds to any difference between polarisations. Domains, or warmth, would average that part out.", "The lowest plasmon is taken as the first energy at which ε₁ rises through zero with an ε₂ under 2, or under 5 if that zero is sharp. The strongest peak of energy loss can lie far higher. Over 8 eV ε₁ often grazes zero, so the plasmon can be many eV wide, and another zero could have counted. Its energy hasn't been tested against measurement.", "The remaining notes are on the crystal's structure and ground state.", "r²SCAN puts the magnetic metals Cr, Fe and Co too low in energy beside many of their compounds, so one that has been made can seem unstable, most of all where that element is among its competing phases.", "r²SCAN can give a metal moments that are too large, or that the real one lacks, and can choose the wrong order."], "caution": "The crystal's structure or ground state is in some doubt; see the notes after the results.", "values": {"unscreened_plasma_energy_of_free_electrons_eV": 1.66, "least_unscreened_plasma_energy_over_polarisations_eV": 1.07, "polarisation_of_plasmon_and_onset": "along c", "lowest_plasmon_eV": 19.86, "interband_onset_eV": null, "reflectance_percent": {"450 nm": 48, "550 nm": 49, "633 nm": 52, "650 nm": 52}, "permittivity_at_633_nm": {"ε1": 5.1, "ε2": 22}, "interband_ε2": {"0.5 eV": 55, "0.75 eV": 41, "1 eV": 35, "1.25 eV": 28, "1.5 eV": 25, "2 eV": 21, "3 eV": 15, "5 eV": 12}, "colour_CIELAB": {"L*": 76, "a*": 1, "b*": 2, "C*": 2}, "sunlight_absorbed_by_an_opaque_piece_percent": 47, "daylight_through_a_10_nm_film_percent": 23, "width_of_hyperbolic_range_eV": 0.0, "absorption_of_a_small_sphere_in_water_um2_per_um3": {"400 to 700 nm": 12, "700 to 1350 nm": 4.5}, "mean_interband_ε2_from_800_to_2500_nm": 35}, "structure": {"cell": {"a": 7.671, "b": 16.182, "c": 4.983}, "sites": [["Zr", "8j", 0.1226, 0.1416, 0], ["Cr", "8g", 0, 0.3098, 0.25], ["Cr", "8j", 0.2456, 0.4391, 0], ["Si", "4a", 0, 0, 0.25], ["Si", "8j", 0.0744, 0.5633, 0], ["Si", "8j", 0.2062, 0.7882, 0]], "relaxed_in": "r²SCAN", "starting_structure": "a measured one from the Crystallography Open Database"}, "ground_state": {"method": "r²SCAN", "program": "dft", "energy_above_hull_meV_per_atom": 18, "magnetic_order": "antiferromagnetic"}, "notes_on_the_results": {"notes": ["The free electrons' plasma energy is 1.66 eV (1.1 along a, 1.4 along b and 2.3 along c). The plasmon is given for light polarised along c, where the crystal conducts best. That polarisation's ε₁ first rises through zero at 0.37 eV, but with an ε₂ of 76 that is too damped to count as a plasmon. The lowest zero that is sharp, or has little loss, is the plasmon at 19.86 eV.", "For light polarised along c, the ε₂ of the transitions between bands is already over 1 at 0.3 eV, the lowest energy that is looked at, so no onset is given. A clear window, in which it stays under 1 just above the plasmon, is looked for only where the plasmon lies under 5 eV.", "At 633 nm, depending on the polarisation, it reflects 55% along a, 51% along b and 49% along c, a contrast of 6 points.", "The absorption of a small sphere of it in water has no strong, clear peak between 0.5 and 5 eV, but rises to 37 μm² per μm³ by 5 eV. The sphere's plasmon needs ε₁ near −3.5 and a small ε₂.", "From 6.17 eV to 6.53 eV, ε₁ is negative for one polarisation and positive for another, and that is the widest of several such stretches. But to count as hyperbolic it has to be larger in size than ε₂ in both, and no such range is 0.05 eV wide. Within that stretch it comes nearest at 6.31 eV, where ε is −0.11 + 11i along a, 0.63 + 11i along b and −0.64 + 12i along c.", "The remaining notes are on the crystal's structure and ground state.", "In its magnetic order, a distortion shifts atoms by up to 0.03 Å, which is averaged out in the structure that is given."]}, "run_times": {"this_property": ["r²SCAN single point with independent-particle optics (22 atoms, 320 k-points, 156 empty bands, spin-polarised): 2.4 h on 16 vCPUs (AMD EPYC)."]}}